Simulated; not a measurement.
{"formula": "KTiO(AsO4)", "space_group": "Pna2_1", "property": "the electronic and static permittivities, Born charges and optical vibrations at Γ", "method": {"name": "the dielectric response, starting from the crystal as relaxed in BLYP", "program": "our DFT code", "run_in": "BLYP", "as_run": ["Our DFT code calculated the response to a field and the vibrations at Γ by perturbation theory in BLYP, for the relaxed crystal."], "by_quantity": ["birefringence: BLYP, of the electrons alone, at long wavelengths; in size", "refractive index: BLYP, of the electrons alone, at long wavelengths"], "in_general": "Perturbation theory gives the electronic permittivity and, except in most magnets, the Born charges. Where it can't take the ground state's functional, another stands in. Harmonic vibrations give the ions' part. Against measurements, r²SCAN's electronic permittivity was typically 5% off (HSE06's 2%), at worst 31% high or 66% low, and the top frequency 3%. Across 120 crystals, r²SCAN's static permittivity was typically 4% off below 20, and 21% above. Our DFT code gives the electrons' response and force constants. A repeat uses VASP. Our own scripts take slopes where runs give only forces or Berry phases, impose symmetry and sum rules, find the modes, and apply Gonze and Lee's formulas."}, "notes": ["Our DFT code calculated the response to a field and the vibrations at Γ by perturbation theory in BLYP, for the relaxed crystal."], "structure": {"cell": {"a": 13.461, "b": 6.73, "c": 11.026}, "sites": [["K", "4a", 0.1069, 0.206, 0], ["K", "4a", 0.1251, 0.7817, 0.2574], ["Ti", "4a", 0.1283, 0.508, 0.5669], ["Ti", "4a", 0.2454, 0.7709, 0.819], ["As", "4a", 0.0024, 0.3335, 0.3078], ["As", "4a", 0.1808, 0.01, 0.558], ["O", "4a", 0.0084, 0.5371, 0.6728], ["O", "4a", 0.0151, 0.5038, 0.42], ["O", "4a", 0.0989, 0.8204, 0.8324], ["O", "4a", 0.1065, 0.1868, 0.2876], ["O", "4a", 0.1066, 0.2108, 0.5867], ["O", "4a", 0.1093, 0.8079, 0.5212], ["O", "4a", 0.2171, 0.5613, 0.679], ["O", "4a", 0.2207, 0.4534, 0.4306], ["O", "4a", 0.2401, 0.5437, 0.9355], ["O", "4a", 0.243, 0.4689, 0.1807]], "relaxed_in": "BLYP", "starting_structure": "a measured one from the Crystallography Open Database"}, "values": {"electronic_permittivity": 3.68, "static_permittivity": 18.6, "refractive_index": 1.917, "birefringence": 0.097, "lowest_optical_vibration_at_Γ_in_cm⁻¹": 39, "highest_vibration_at_Γ_without_the_longitudinal_shift_in_cm⁻¹": 872, "highest_vibration_at_Γ_with_the_longitudinal_shift_in_cm⁻¹": 873}, "notes_on_the_results": {"notes": ["Electronic permittivity ε∞, with the ions held: 3.55 along a, 3.56 along b and 3.92 along c, with a mean of 3.68. Well below the gap and above the vibrations, the mean gives a refractive index of 1.917, and the birefringence is 0.097.", "Born charges in e, as means over directions, with their range over an element's sites: K +1.24 to +1.25, Ti +5.42 to +5.68, As +3.86 to +3.92, O −2.60 to −1.94.", "Static permittivity, with the ions free and the cell held: 15.8 along a, 16.0 along b and 24.1 along c, with a mean of 18.6. Of the 15.0 that the ions add to the mean, 1.45 comes from the vibration at 215 cm⁻¹ (kinetic energy 76% O and 14% As). The lowest vibration that adds 0.1 or more is at 39 cm⁻¹ (51% O, 22% As and 21% Ti), and adds 0.30. The polar vibrations' mean frequency, weighted by what each adds and taken over inverse squares, is 123 cm⁻¹.", "Optical vibrations at Γ, without the longitudinal shift, run from 39 to 872 cm⁻¹, and number 189. The lowest one's kinetic energy is 51% O, 22% As and 21% Ti, and the highest one's 85% O. With the field that a long polar wave brings, the highest frequency in any direction is 873 cm⁻¹."]}, "run_times": {"this_calculation": ["Our DFT code, BLYP DFPT Γ-point phonons, permittivity and Born charges with their ground state (64 atoms, 12 k-points, further k-points of its own for the field's response): 11 min on 16 vCPUs (AMD EPYC)."]}}